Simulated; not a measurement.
{"formula": "LaMg6Ag", "space_group": "R-3m", "property": "optical response and colour of a metal", "method": {"name": "r²SCAN", "program": "dft", "known_error": "In our tests on 21 metals, its reflectance near 633 nm missed the measured one by 4 percentage points in the median, but by 19 to 28 in copper, TiN and AuAl₂, and in an earlier test by 38 in VN."}, "notes": ["The spectrum is that of independent particles, without local fields or spin–orbit coupling. The free electrons' damping isn't calculated, but taken as 0.1 eV. The transitions between bands are smeared by 0.1 eV, and their lifetimes, which would smooth peaks and dips, are left out.", "A reflectance is a flat surface's at normal incidence, and the colour is that of its mirror reflection in daylight. They and ε are means over polarisations. The film is free-standing and has that mean ε, and the sunlight is AM1.5G. The sphere is far smaller than the wavelength, and a value for a range is a mean over photon energy. The dip is the lowest clear local minimum from 390 to 750 nm, and its place is only rough.", "r²SCAN misplaces the f levels of La, so the transitions from or to them are unreliable.", "The lowest plasmon is taken as the first energy at which ε₁ rises through zero with an ε₂ under 2, or under 5 if that zero is sharp. The strongest peak of energy loss can lie far higher. Over 8 eV ε₁ often grazes zero, so the plasmon can be many eV wide, and another zero could have counted. Its energy hasn't been tested against measurement."], "structure": {"cell": {"a": 4.956, "c": 27.255}, "sites": [["La", "3a", 0, 0, 0], ["Mg", "6c", 0, 0, 0.1326], ["Mg", "6c", 0, 0, 0.2508], ["Mg", "6c", 0, 0, 0.3989], ["Ag", "3b", 0, 0, 0.5]], "relaxed_in": "r²SCAN", "starting_structure": "a calculated one from the Alexandria database"}, "values": {"unscreened_plasma_energy_of_free_electrons_eV": 3.93, "least_unscreened_plasma_energy_over_polarisations_eV": 3.69, "polarisation_of_plasmon_and_onset": "along c", "lowest_plasmon_eV": 10.7, "interband_onset_eV": null, "reflectance_percent": {"450 nm": 67, "550 nm": 77, "633 nm": 75, "650 nm": 74}, "permittivity_at_633_nm": {"ε1": -22, "ε2": 28}, "dip_in_reflectance": {"wavelength_nm": 420, "reflectance_percent": 63}, "interband_ε2": {"0.5 eV": 51, "0.75 eV": 50, "1 eV": 43, "1.25 eV": 36, "1.5 eV": 42, "2 eV": 25, "3 eV": 9.4, "5 eV": 1.8}, "plasmonic_quality_−ε1/ε2_at_633_nm": 0.76, "colour_CIELAB": {"L*": 90, "a*": -4, "b*": 6, "C*": 7}, "sunlight_absorbed_by_an_opaque_piece_percent": 30, "daylight_through_a_10_nm_film_percent": 20, "width_of_hyperbolic_range_eV": 0.0, "absorption_of_a_small_sphere_in_water_um2_per_um3": {"400 to 700 nm": 15, "700 to 1350 nm": 3.4}, "mean_interband_ε2_from_800_to_2500_nm": 44}, "ground_state": {"method": "r²SCAN", "program": "dft", "energy_above_hull_meV_per_atom": 84, "magnetic_order": "none"}, "notes_on_the_results": {"notes": ["The free electrons' plasma energy is 3.93 eV (3.7 across c and 4.4 along c). The plasmon is given for light polarised along c, where the crystal conducts best. With the transitions between bands, the lowest plasmon lies at 10.70 eV, where that polarisation's ε₁ rises through zero and ε₂, with the free electrons' part, is 0.32.", "For light polarised along c, the ε₂ of the transitions between bands is already over 1 at 0.3 eV, the lowest energy that is looked at, so no onset is given. A clear window, in which it stays under 1 just above the plasmon, is looked for only where the plasmon lies under 5 eV.", "The absorption of a small sphere of it in water has no strong, clear peak between 0.5 and 5 eV, but rises to 277 μm² per μm³ by 5 eV. The sphere's plasmon needs ε₁ near −3.5 and a small ε₂.", "From 1.08 eV to 1.55 eV, ε₁ is negative for one polarisation and positive for another. But to count as hyperbolic it has to be larger in size than ε₂ in both, and no such range is 0.05 eV wide. Within that stretch it comes nearest at 1.28 eV, where ε is 12 + 33i across c and −20 + 43i along c."]}, "run_times": {"this_property": ["r²SCAN single point with independent-particle optics (8 atoms, 392 k-points, 113 bands, k·p interpolation between the k-points): 72 s on 4 vCPUs (AMD EPYC)."]}}